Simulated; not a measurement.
{"formula": "Cs3Cu3As2", "space_group": "R-3m", "property": "effective masses", "method": {"name": "r²SCAN+rVV10 without spin–orbit coupling or phonons, as the bare bands' conductivity masses, averaged over each edge's carriers at 300 K", "program": "The DFT code and BoltzTraP2 26.3.1", "known_error": "In our tests against HSE06 with spin–orbit coupling, r²SCAN's mean masses were 8% off for the electrons of 12 semiconductors and 13% off for the holes of nine, which were mostly too light."}, "notes": ["A carrier's mass is the harmonic mean over directions.", "The distance to the next band is the least at one k-point, among the states within 0.1 eV of the edge.", "Coordinates of k are in the reciprocal axes of the conventional cell.", "The remaining notes are on the crystal's structure and ground state.", "The gap in r²SCAN+rVV10 is typically 20 to 30% too narrow, by our tests."], "structure": {"cell": {"a": 6.238, "c": 20.962}, "sites": [["Cs", "3a", 0, 0, 0], ["Cs", "6c", 0, 0, 0.4102], ["Cu", "9d", 0.5, 0, 0.5], ["As", "6c", 0, 0, 0.2367]], "relaxed_in": "r²SCAN+rVV10", "starting_structure": "a calculated one, made by putting other elements into a structure from the Materials Project or the Crystallography Open Database and relaxing it with the learned potential PET-OMat"}, "values": {"electron_mass_mₑ": 0.63, "electron_masses_by_direction_mₑ": {"in the ab plane": 0.64, "along c": 0.63}, "electron_density_of_states_mass_mₑ": 1.2, "effective_density_of_conduction_states_at_300_K_per_cm3": 3.3e+19, "conduction_bottom_at": "zone-boundary point k = (0, 0, 1.5)", "distance_to_the_next_conduction_band_eV": 0.0, "hole_mass_mₑ": 1.3, "hole_masses_by_direction_mₑ": {"in the ab plane": 1.4, "along c": 1.1}, "hole_density_of_states_mass_mₑ": 3.2, "effective_density_of_valence_states_at_300_K_per_cm3": 1.5e+20, "valence_top_at": "zone-boundary point k = (0, 0.5, 1)", "distance_to_the_next_valence_band_eV": 0.1}, "ground_state": {"method": "r²SCAN+rVV10", "program": "dft", "energy_above_hull_meV_per_atom": 12, "magnetic_order": "none"}, "notes_on_the_results": {"notes": ["Two bands meet at the conduction bottom, to within 5 meV."]}, "run_times": {"this_property": ["r²SCAN+rVV10 single point with band energies (8 atoms, 50 k-points, bands at 32 k-points): 15 s on 4 vCPUs (Intel Xeon).", "r²SCAN+rVV10 single point with band energies, 5 runs (8 atoms, 50 k-points): from 7 s (bands at 144 k-points) to 16 s (bands at 320 k-points) on 16 vCPUs (AMD EPYC), summing to 65 s.", "BoltzTraP2, band interpolation and Boltzmann transport (8 atoms, 6 bands, 601 irreducible k-points): 20 s on 4 vCPUs (AMD EPYC).", "Together these used 20 vCPU-minutes."]}}